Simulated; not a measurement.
{"formula": "C2H6Cd", "space_group": "P2_1/c", "property": "electric field gradients and quadrupole couplings", "method": {"name": "r²SCAN+rVV10", "program": "dft", "known_error": "In our tests on 74 crystals, 83 quadrupole couplings of various elements lay typically 10% from the measured ones, and within 25% four times in five, though small ones can be far off."}, "notes": ["The gradients are for atoms at rest. Vzz is the tensor's principal value of largest size. A coupling is the size of eQVzz/h, for the isotope's tabulated quadrupole moment Q (Stone, IAEA, INDC(NDS)-0833, 2021). A site's number counts its element's sites in the structure's order.", "Our tests had no ²H. Where water or a CH₃, NH₃ or NH₄ group turns, a measured coupling is an average, and can be far smaller.", "The remaining notes are on the crystal's structure and ground state.", "In a crystal of molecules, the gap in r²SCAN+rVV10 was typically 35 to 45% narrower than by G₀W₀ in our tests."], "caution": "The crystal's structure or ground state is in some doubt; see the notes after the results.", "values": {"sites": {"Cd": {"Vzz_1e21_V_per_m2": -52.3, "asymmetry": 0.07}, "C1": {"Vzz_1e21_V_per_m2": -0.64, "asymmetry": 0.05}, "C2": {"Vzz_1e21_V_per_m2": -0.78, "asymmetry": 0.09}, "H1": {"Vzz_1e21_V_per_m2": 2.9, "asymmetry": 0.06, "Vzz_axis": "towards a neighbouring C", "isotope": "2H", "quadrupole_coupling_size_MHz": 0.2, "highest_NQR_line_MHz": 0.153}, "H2": {"Vzz_1e21_V_per_m2": 2.92, "asymmetry": 0.05, "Vzz_axis": "towards a neighbouring C", "isotope": "2H", "quadrupole_coupling_size_MHz": 0.202, "highest_NQR_line_MHz": 0.154}, "H3": {"Vzz_1e21_V_per_m2": 2.9, "asymmetry": 0.06, "Vzz_axis": "towards a neighbouring C", "isotope": "2H", "quadrupole_coupling_size_MHz": 0.2, "highest_NQR_line_MHz": 0.153}, "H4": {"Vzz_1e21_V_per_m2": 2.9, "asymmetry": 0.04, "Vzz_axis": "towards a neighbouring C", "isotope": "2H", "quadrupole_coupling_size_MHz": 0.2, "highest_NQR_line_MHz": 0.152}, "H5": {"Vzz_1e21_V_per_m2": 2.87, "asymmetry": 0.06, "Vzz_axis": "towards a neighbouring C", "isotope": "2H", "quadrupole_coupling_size_MHz": 0.199, "highest_NQR_line_MHz": 0.152}, "H6": {"Vzz_1e21_V_per_m2": 2.9, "asymmetry": 0.06, "Vzz_axis": "towards a neighbouring C", "isotope": "2H", "quadrupole_coupling_size_MHz": 0.2, "highest_NQR_line_MHz": 0.153}}}, "structure": {"cell": {"a": 6.894, "b": 7.399, "c": 7.932, "beta": 117.95}, "sites": [["Cd", "4e", 0.2448, 0.0932, 0.0145], ["C", "4e", 0.0483, 0.1945, 0.3338], ["C", "4e", 0.447, 0.6159, 0.6985], ["H", "4e", 0.0434, 0.7435, 0.3127], ["H", "4e", 0.0674, 0.6425, 0.12], ["H", "4e", 0.1567, 0.0841, 0.3396], ["H", "4e", 0.3931, 0.646, 0.8051], ["H", "4e", 0.3822, 0.0704, 0.7269], ["H", "4e", 0.4363, 0.74, 0.6198]], "relaxed_in": "r²SCAN+rVV10", "starting_structure": "a measured one from the Crystallography Open Database"}, "ground_state": {"method": "r²SCAN+rVV10", "program": "dft", "energy_above_hull_meV_per_atom": 193, "magnetic_order": "none"}, "notes_on_the_results": {"notes": ["The remaining notes are on the crystal's structure and ground state.", "Its volume ends 11% smaller and its cell's a ends 8% shorter than in the measured structure from which it began. The calculation leaves out thermal and zero-point expansion."]}, "run_times": {"this_property": ["r²SCAN+rVV10 single point with electric field gradients (36 atoms, 120 k-points): 12 s on 16 vCPUs (AMD EPYC)."]}}